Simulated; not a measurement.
{"formula": "Tl5PaTe4", "space_group": "C2/m", "property": "magnetic ground state among collinear orders", "method": {"name": "r²SCAN+rVV10", "program": "dft", "known_error": "On compounds of Ce, Yb and the actinides in our tests, it told rightly whether a magnet has a net moment or is an antiferromagnet in 29 of 41, and gave moments to 30 of 43 that have no magnetic order. Its competing phases and elements may have used any of our builds. Put on one zero, their energies agreed within 0.13 meV per atom in nine of ten, but about one magnetic run in fifty ended in another state."}, "notes": ["The moments are spins alone, and a site's is that within a sphere whose radius is about 0.4 of its atom's shortest bond.", "The values with spin–orbit coupling rest on a further run, with no atom moved and the spins started along c. All the others leave it out.", "Few compounds of Pa have been made, so a missing competing phase is likelier than usual.", "A partly filled 5f shell has several states in r²SCAN, and a calculation can end in one that is up to 0.1 eV per atom above the lowest, with another gap and another ranking of the magnetic orders. In our tests, r²SCAN's volumes for metals with moments on uranium, plutonium or americium ran from 6% too small to 15% too large.", "The fillings of the 5f orbitals in these states weren't compared, so some of the difference between them may not be a coupling of the spins.", "DFT can miss strong correlation in the 5f bands of protactinium, so the real states at the Fermi level may be quite different.", "r²SCAN+rVV10 can give a metal moments that are too large, or that the real one lacks, and can choose the wrong order."], "caution": "Some of these results are doubtful; see the notes after them.", "values": {"magnetic_order": "antiferromagnetic", "kind_of_order_is_decided_in_this_method": true, "net_moment_μB_per_formula_unit": 0.0, "site_moments_μB": {"Pa": [1.09, -1.09]}, "with_spin_orbit": {"sizes_of_spin_moments_μB": {"Pa": 0.97}}, "without_it_on_the_same_k_points": {"sizes_of_spin_moments_μB": {"Pa": 1.08}}, "list_of_orders": [{"order": "the ground state's order (spins opposed in all of the Pa–Pa pairs at 4.42 Å, half at 9.33 Å and half at 9.36 Å)", "energy_meV_per_magnetic_atom": -53}, {"order": "spins opposed in all of the Pa–Pa pairs at 4.42 Å, none at 9.33 Å and half at 9.36 Å", "energy_meV_per_magnetic_atom": -52}, {"order": "spins opposed in all of the Pa–Pa pairs at 4.42 Å, all at 9.33 Å and half at 9.36 Å", "energy_meV_per_magnetic_atom": -52}, {"order": "parallel spins", "energy_meV_per_magnetic_atom": 0}]}, "structure": {"cell": {"a": 18.093, "b": 4.486, "c": 9.273, "beta": 115.06}, "sites": [["Tl", "2a", 0, 0, 0], ["Tl", "4i", 0.2518, 0, 0.3636], ["Tl", "4i", 0.3666, 0, 1.0008], ["Pa", "2c", 0, 0, 0.5], ["Te", "4i", 0.1698, 0, 0.7791], ["Te", "4i", 0.4415, 0, 0.6632]], "relaxed_in": "r²SCAN+rVV10", "starting_structure": "a calculated one from the Alexandria database"}, "ground_state": {"method": "r²SCAN+rVV10", "program": "dft", "energy_above_hull_meV_per_atom": 44}, "notes_on_the_results": {"notes": ["By their coarse meshes of k-points, the list's energies can be several meV off.", "The moments on protactinium are the spins alone, without the orbital moment, which opposes the spin and is usually as large or larger. The real moments on protactinium, and their order, may be quite different, and in many such metals they vanish.", "Spins are opposed in all of the Pa–Pa pairs at 4.49 Å.", "This is the lowest state found from eight collinear starts. The list's distances and energies, per Pa, are from rougher runs with fewer k-points, on the structure relaxed from parallel spins. With the two compared states relaxed and with the full k-points, this state lies 65 meV per Pa below parallel spins. The list leaves out further states, from +2.0 up.", "Spin–orbit coupling takes the ground state's density of states at the Fermi level from 0.19 to 0.13 per eV per atom."]}}